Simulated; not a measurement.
{"formula": "Tl2MnSiS4", "space_group": "C2/c", "property": "Bader charges", "method": {"name": "r²SCAN+rVV10, with Bader's analysis of the density", "program": "our DFT code", "known_error": "In our tests on over 100 crystals, our DFT code's and VASP's mean charges of an element differed by 0.01 e in the median, and by about 0.3 e at most, in perchlorates, where our DFT code's match a calculation with all the electrons."}, "notes": ["A Bader charge is not an oxidation state: in a salt it's usually smaller, and in an alloy it also counts how the atoms share the space.", "Our own script averages the atoms' charges, and gives any maximum of the density on a bond between two like atoms of a non-metal or metalloid to those atoms.", "The values leave out spin–orbit coupling.", "The remaining notes are on the crystal's structure and ground state.", "Without a U, the gap in r²SCAN+rVV10 of a compound with moments on an open d shell can be several times too narrow.", "With spin–orbit coupling a gap in r²SCAN+rVV10 is usually too narrow, so it needn't be nearer the real one than the gap without.", "r²SCAN+rVV10 can choose the wrong magnetic order, or give one to a crystal that really has none."], "caution": "The crystal's structure or ground state is in some doubt; see the notes after the results.", "values": {"mean_charges_e": {"Tl": 0.64, "Mn": 1.19, "Si": 2.68, "S": -1.29}, "mean_basin_volumes_Å3": {"Tl": 29.9, "Mn": 13.7, "Si": 5.5, "S": 30.3}}, "structure": {"cell": {"a": 12.747, "b": 5.916, "c": 11.76, "beta": 115.36}, "sites": [["Tl", "8f", 0.197, 0.1141, 0.1064], ["Mn", "4e", 0, 0.4264, 0.25], ["Si", "4e", 0, 0.9259, 0.25], ["S", "8f", 0.029, 0.2867, 0.6198], ["S", "8f", 0.1464, 0.1402, 0.3454]], "relaxed_in": "r²SCAN+rVV10", "starting_structure": "a calculated one from the Alexandria database"}, "ground_state": {"method": "r²SCAN+rVV10", "program": "our DFT code", "energy_above_hull_meV_per_atom": 25, "magnetic_order": "antiferromagnetic"}, "notes_on_the_results": {"notes": ["The remaining notes are on the crystal's structure and ground state.", "The crystal's relaxation began in space group Fddd with 16 atoms in the primitive cell, and didn't keep that symmetry.", "Against the structure on which the magnetic orders were first compared, the lowest one's relaxation strains the crystal by up to 6.7% and shifts atoms by up to 1.56 Å.", "The ground state's band edges weren't searched for again with spin–orbit coupling, so its gap with that may be too wide."]}, "run_times": {"this_property": ["Our DFT code, r²SCAN+rVV10 single point with Bader charges (32 atoms, 60 k-points, spin-polarised): 76 s on 16 vCPUs (Intel Xeon)."]}}